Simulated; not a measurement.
{"formula": "AcMn3Cr4O12", "space_group": "Im-3", "property": "Bader charges", "method": {"name": "r²SCAN+U (U = 1.7 eV on Mn and 1 eV on Cr), with Bader's analysis of the density", "program": "our DFT code", "known_error": "In our tests on over 100 crystals, our DFT code's and VASP's mean charges of an element differed by 0.01 e in the median, and by about 0.3 e at most, in perchlorates, where our DFT code's match a calculation with all the electrons."}, "notes": ["A Bader charge is not an oxidation state: in a salt it's usually smaller, and in an alloy it also counts how the atoms share the space.", "Our own script averages the atoms' charges, and gives any maximum of the density on a bond between two like atoms of a non-metal or metalloid to those atoms.", "The values leave out spin–orbit coupling.", "The remaining notes are on the crystal's structure and ground state.", "In our tests on oxides, the gap in r²SCAN with a U missed measured ones by 0.5 eV on average, and was about as often too wide as too narrow.", "r²SCAN+U can choose the wrong magnetic order, or give one to a crystal that really has none."], "structure": {"cell": {"a": 7.448}, "sites": [["Mn", "6b", 0, 0.5, 0.5], ["Cr", "8c", 0.25, 0.25, 0.25], ["Ac", "2a", 0, 0, 0], ["O", "24g", 0, 0.1787, 0.3122]], "relaxed_in": "r²SCAN+U (U = 1.7 eV on Mn and 1 eV on Cr)", "starting_structure": "a calculated one from the Alexandria database"}, "values": {"mean_charges_e": {"Mn": 1.81, "Cr": 1.88, "Ac": 2.26, "O": -1.27}, "mean_basin_volumes_Å3": {"Mn": 8.9, "Cr": 7.5, "Ac": 17.6, "O": 11.0}}, "ground_state": {"method": "r²SCAN+U", "program": "our DFT code", "energy_above_hull_meV_per_atom": 0, "magnetic_order": "antiferromagnetic"}, "run_times": {"this_property": ["Our DFT code, r²SCAN+U single point with Bader charges (40 atoms, 108 k-points, spin-polarised): 66 s on 16 vCPUs (Intel Xeon)."]}}